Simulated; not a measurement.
{"material": "amorphous SiO₂/largely crystalline HfO₂ with an oxide layer of 50% Ce and 50% Ge", "family": "dipole layers between amorphous silica and largely crystalline hafnia", "design": {"dopant": "Ge", "codopant": "Ce", "share": 50}, "added_cations_1e14_per_cm2": {"Ce": 3.63, "Ge": 3.63}, "method": "Learned potentials made this structure. NEP89 quenched the two films, and PET-MAD relaxed them, and then, with every mass set to 25 u, melted the middle of the stack at 5000 K, held it at 3200 K for 4.5 ps, cooled it to 1400 K in 9 ps and then to 100 K, and relaxed it. r²SCAN at 500 eV (PAW, Γ point, dipole correction) then relaxed it for up to 12 steps, towards 0.12 eV/Å. Atoms tagged 0 stayed where the potentials put them, and those tagged 2 moved as one body. The undoped stacks' and crystalline oxides' values were calculated beforehand in the DFT code, with the same PAW files. A threshold shift is the vacuum step of a blank, which is the same stack with a layer of HfO₂, less this stack's.", "check_against_measurements": "This method missed its check: for six elements, differences between mean shifts were 0.32 V off, where 0.25 was allowed and predicting no change gives 0.44. That supports a large change's direction, and not its size. The other quantities are unchecked. No measured shift was compared for Ce. No measured shift was compared for Ge.", "limits": "There is no silicon channel, gate metal or fixed charge, and the layer was put at the interface by hand. The potentials have no explicit long-range electrostatics. PET-MAD's energies favour large dipoles more than r²SCAN's do, so it probably exaggerates differences between layers. The slab's free faces can set its gap. The melt's height is fixed by an assumed volume for each oxide, which the added thickness mostly repeats.", "note": "This is one small glass. Its step scatters from glass to glass by 0.6 to 1.2 V, depending on the layer, so only the mean of many is a prediction. A state's shares are as the DFT code divides it among the atoms, and another division would give other shares.", "zero_of_the_shifts": "The blank only adds HfO₂ to HfO₂, which should shift nothing, yet its vacuum step lies 0.26 ± 0.05 V from that of the stack with no layer, for an unknown cause. So the zero of these shifts is unsure by about that much, and those from the blank were mostly more negative than the measured ones.", "threshold_shift_of_all_cells_V": {"mean": -0.392, "standard_error": 0.061, "cells": 122, "mean_from_the_stack_with_no_layer": -0.126}, "r2SCAN": {"vacuum_step_hafnia_less_silica_eV": -0.868, "slab_gap_eV": 1.367, "highest_filled_state_shares": {"O": 0.94, "Si": 0.0, "Hf": 0.04, "Ce": 0.01, "Ge": 0.0}, "lowest_empty_state_shares": {"O": 0.03, "Si": 0.0, "Hf": 0.0, "Ce": 0.96, "Ge": 0.0}, "threshold_shift_V": -0.954, "largest_force_left_eV_per_angstrom": 0.084, "dopants": {"Ce": {"effective_coordination_number": 3.68, "oxygen_bond_angstrom": 2.176, "share_of_its_oxygens_on_Si": 0.16, "share_of_its_oxygens_on_Hf": 0.84}, "Ge": {"effective_coordination_number": 4.42, "oxygen_bond_angstrom": 1.788, "share_of_its_oxygens_on_Si": 0.0, "share_of_its_oxygens_on_Hf": 0.94}}, "Si_O_Si_bridges": 44, "oxygens_on_one_Si": 8, "O_O_bonds": 0}, "structure_from_the_learned_potentials": {"cell_angstrom": [10.5, 10.5, 29.0], "elements": "O O Si O O O O O O Si Si Si Si O O Si O Si O O O Si Si O O Si O O Si O O O O Si O Si Si O O Si O O O O O O O O Si O O O Si O O O O Si Si Si Si O Si Si O O O O O Si O O Hf O O Hf O Hf Hf O O O Hf Hf O O Hf O Hf O Hf O O O Hf O Hf O O O O O Hf O O O O O O O O O O O O O O O O Hf O O Hf Hf O O O Hf O O Hf Hf O O O Hf O O Hf Hf O Hf Hf Hf O O O O O O Ce Ce O O O Ge O Ce O O O Ge O Ge O Ce Ge O", "tags": "110010010100100011101110111010101001111001101001011001010110000100111010212121212121211122222212111112212222111211112111111211222211222212212122111111111111111111111111", "positions_angstrom": [[0.057, 2.308, 13.08], [4.46, 8.386, 9.799], [0.344, 5.976, 6.085], [9.718, 9.804, 5.274], [8.616, 7.438, 11.276], [4.152, 6.838, 7.772], [7.251, 0.693, 5.158], [7.97, 5.386, 9.084], [0.529, 8.757, 7.392], [6.142, 7.983, 13.645], [0.458, 9.596, 8.764], [3.5, 6.407, 6.345], [4.433, 4.889, 11.128], [6.832, 5.11, 6.635], [0.654, 3.058, 7.816], [5.507, 4.121, 6.503], [6.967, 0.192, 9.564], [9.501, 8.774, 11.237], [3.735, 6.331, 11.492], [6.113, 8.684, 7.777], [2.863, 2.084, 8.595], [4.152, 2.93, 9.087], [3.684, 2.969, 13.352], [4.323, 5.068, 5.888], [8.916, 9.931, 12.188], [1.697, 9.308, 11.366], [9.838, 6.151, 13.399], [5.189, 3.599, 8.011], [1.259, 2.03, 8.872], [5.562, 2.706, 5.631], [5.891, 5.176, 10.528], [8.28, 10.356, 7.361], [7.39, 2.937, 10.152], [6.818, 10.139, 8.044], [4.544, 0.043, 5.241], [1.139, 1.858, 11.956], [8.54, 6.346, 12.471], [6.538, 9.533, 14.122], [9.666, 9.249, 9.687], [5.759, 1.071, 5.795], [3.595, 9.379, 7.392], [4.587, 3.977, 12.439], [4.999, 1.918, 10.004], [9.48, 6.137, 7.014], [1.571, 0.281, 18.141], [8.721, 3.647, 7.365], [3.735, 7.748, 5.383], [1.747, 9.281, 9.737], [0.486, 8.895, 5.758], [0.825, 2.325, 10.413], [4.478, 1.766, 14.076], [1.92, 6.02, 6.562], [4.563, 8.34, 8.196], [8.161, 4.952, 11.727], [1.916, 9.595, 5.313], [3.556, 4.155, 9.986], [0.292, 7.362, 5.188], [4.265, 7.888, 11.316], [6.523, 1.548, 10.385], [8.717, 0.44, 5.89], [3.476, 9.358, 5.764], [0.119, 4.393, 5.606], [10.071, 3.192, 6.6], [7.379, 4.558, 10.355], [9.642, 1.796, 5.888], [0.574, 0.648, 8.388], [3.073, 8.759, 11.992], [1.286, 0.247, 11.929], [9.283, 10.409, 17.963], [8.234, 5.179, 7.502], [5.002, 7.381, 14.563], [5.866, 0.78, 7.391], [6.801, 5.819, 22.316], [1.474, 7.612, 14.903], [5.052, 6.932, 22.025], [2.56, 7.745, 16.822], [6.799, 4.446, 23.788], [6.436, 1.672, 18.435], [1.553, 3.155, 23.416], [6.832, 10.284, 17.068], [3.302, 4.446, 23.786], [8.372, 4.091, 15.703], [8.552, 8.405, 23.412], [10.389, 1.707, 18.48], [1.554, 9.66, 21.829], [8.946, 5.73, 18.192], [8.408, 4.205, 19.591], [7.131, 6.619, 16.291], [3.3, 5.819, 22.313], [3.301, 9.696, 23.788], [10.302, 0.572, 22.312], [10.302, 4.448, 23.788], [3.302, 2.005, 23.842], [6.802, 7.255, 23.84], [1.563, 4.298, 19.754], [1.553, 4.41, 21.832], [8.472, 9.588, 19.717], [8.429, 2.473, 18.223], [0.554, 7.26, 17.321], [10.146, 8.313, 19.652], [3.17, 0.256, 20.149], [8.55, 4.41, 21.833], [8.552, 3.155, 23.415], [6.754, 3.104, 19.863], [10.302, 2.007, 23.84], [3.301, 7.255, 23.838], [5.052, 1.684, 22.025], [10.302, 7.258, 23.84], [3.047, 5.886, 16.02], [4.555, 2.497, 19.083], [5.341, 4.873, 17.788], [8.55, 9.66, 21.828], [7.449, 6.963, 13.551], [2.812, 3.87, 14.384], [1.516, 4.82, 17.885], [3.181, 9.475, 15.931], [8.551, 6.934, 22.024], [3.326, 5.286, 20.171], [0.486, 8.31, 11.788], [5.166, 4.439, 19.664], [0.068, 5.746, 20.178], [6.89, 0.369, 20.004], [7.728, 0.461, 13.341], [6.801, 0.569, 22.315], [0.374, 2.391, 16.54], [4.639, 0.266, 18.043], [10.301, 9.698, 23.781], [1.553, 8.405, 23.412], [5.051, 9.657, 21.831], [1.553, 1.687, 22.025], [5.211, 6.033, 16.183], [1.475, 9.586, 19.714], [5.053, 4.408, 21.83], [6.802, 2.005, 23.841], [6.802, 9.696, 23.787], [5.052, 8.403, 23.414], [2.614, 8.211, 18.893], [8.551, 1.686, 22.024], [3.301, 0.569, 22.316], [9.744, 2.785, 14.888], [1.551, 6.935, 22.023], [2.046, 3.746, 16.331], [10.301, 5.82, 22.316], [5.053, 3.154, 23.414], [6.594, 1.111, 11.912], [8.98, 8.546, 15.82], [2.608, 2.402, 12.279], [7.049, 8.274, 19.367], [6.173, 2.179, 16.412], [1.866, 2.441, 19.138], [4.625, 0.359, 15.723], [1.68, 6.038, 13.892], [5.644, 4.514, 14.902], [5.643, 8.118, 12.094], [10.19, 3.256, 19.831], [6.808, 3.326, 15.241], [3.172, 2.078, 16.785], [9.003, 6.424, 15.782], [4.603, 7.654, 17.454], [7.711, 2.478, 13.948], [10.261, 0.397, 20.196], [3.188, 1.369, 18.54], [6.824, 5.556, 20.222], [10.245, 6.774, 18.774], [0.465, 4.517, 15.136], [5.061, 8.831, 19.219], [8.446, 10.064, 16.43], [8.93, 0.723, 15.168]]}, "structure_after_r2SCAN": {"cell_angstrom": [10.5, 10.5, 29.0], "elements": "O O Si O O O O O O Si Si Si Si O O Si O Si O O O Si Si O O Si O O Si O O O O Si O Si Si O O Si O O O O O O O O Si O O O Si O O O O Si Si Si Si O Si Si O O O O O Si O O Hf O O Hf O Hf Hf O O O Hf Hf O O Hf O Hf O Hf O O O Hf O Hf O O O O O Hf O O O O O O O O O O O O O O O O Hf O O Hf Hf O O O Hf O O Hf Hf O O O Hf O O Hf Hf O Hf Hf Hf O O O O O O Ce Ce O O O Ge O Ce O O O Ge O Ge O Ce Ge O", "tags": "110010010100100011101110111010101001111001101001011001010110000100111010212121212121211122222212111112212222111211112111111211222211222212212122111111111111111111111111", "positions_angstrom": [[0.117, 2.304, 13.048], [4.478, 8.393, 9.792], [0.344, 5.976, 6.085], [9.718, 9.804, 5.274], [8.713, 7.373, 11.274], [4.152, 6.838, 7.772], [7.251, 0.693, 5.158], [7.99, 5.382, 9.083], [0.529, 8.757, 7.392], [6.244, 7.966, 13.59], [0.458, 9.596, 8.764], [3.5, 6.407, 6.345], [4.466, 4.89, 11.126], [6.832, 5.11, 6.635], [0.654, 3.058, 7.816], [5.507, 4.121, 6.503], [6.971, 0.189, 9.558], [9.565, 8.727, 11.228], [3.781, 6.341, 11.481], [6.113, 8.684, 7.777], [2.881, 2.083, 8.584], [4.164, 2.928, 9.094], [3.771, 2.898, 13.341], [4.323, 5.068, 5.888], [8.98, 9.9, 12.154], [1.748, 9.303, 11.345], [9.908, 6.031, 13.39], [5.189, 3.599, 8.011], [1.277, 2.025, 8.859], [5.562, 2.706, 5.631], [5.926, 5.152, 10.532], [8.28, 10.356, 7.361], [7.422, 2.922, 10.107], [6.818, 10.139, 8.044], [4.544, 0.043, 5.241], [1.199, 1.84, 11.934], [8.615, 6.278, 12.463], [6.644, 9.518, 14.049], [9.678, 9.216, 9.678], [5.759, 1.071, 5.795], [3.595, 9.379, 7.392], [4.582, 4.009, 12.462], [5.018, 1.928, 10.021], [9.48, 6.137, 7.014], [1.701, 0.105, 18.073], [8.721, 3.647, 7.365], [3.735, 7.748, 5.383], [1.766, 9.284, 9.716], [0.486, 8.895, 5.758], [0.876, 2.332, 10.405], [4.612, 1.7, 14.006], [1.92, 6.02, 6.562], [4.563, 8.34, 8.196], [8.207, 4.898, 11.712], [1.916, 9.595, 5.313], [3.572, 4.156, 9.996], [0.292, 7.362, 5.188], [4.315, 7.894, 11.307], [6.549, 1.548, 10.374], [8.717, 0.44, 5.89], [3.476, 9.358, 5.764], [0.119, 4.393, 5.606], [10.071, 3.192, 6.6], [7.41, 4.536, 10.344], [9.642, 1.796, 5.888], [0.574, 0.648, 8.388], [3.137, 8.785, 11.973], [1.331, 0.232, 11.916], [9.417, 10.217, 17.881], [8.234, 5.179, 7.502], [5.102, 7.411, 14.533], [5.866, 0.78, 7.391], [6.954, 5.614, 22.246], [1.456, 7.522, 14.84], [5.206, 6.727, 21.954], [2.584, 7.702, 16.713], [6.953, 4.241, 23.718], [6.585, 1.503, 18.339], [1.707, 2.95, 23.346], [6.953, 10.207, 16.942], [3.456, 4.241, 23.716], [8.479, 4.037, 15.691], [8.706, 8.2, 23.341], [10.525, 1.533, 18.418], [1.708, 9.455, 21.759], [9.086, 5.559, 18.136], [8.561, 4.028, 19.528], [7.223, 6.56, 16.319], [3.454, 5.614, 22.243], [3.455, 9.491, 23.718], [10.456, 0.367, 22.242], [10.455, 4.243, 23.718], [3.456, 1.8, 23.772], [6.956, 7.05, 23.77], [1.716, 4.143, 19.691], [1.707, 4.205, 21.762], [8.614, 9.412, 19.651], [8.588, 2.281, 18.14], [0.592, 7.153, 17.229], [10.281, 8.129, 19.606], [3.317, 0.076, 20.062], [8.704, 4.205, 21.763], [8.706, 2.95, 23.345], [6.899, 2.944, 19.74], [10.456, 1.802, 23.77], [3.455, 7.05, 23.768], [5.206, 1.479, 21.955], [10.456, 7.053, 23.769], [3.134, 5.903, 15.874], [4.7, 2.33, 18.998], [5.261, 4.887, 17.752], [8.704, 9.455, 21.758], [7.518, 6.915, 13.519], [2.922, 3.727, 14.447], [1.709, 4.769, 17.839], [3.183, 9.429, 15.826], [8.705, 6.73, 21.954], [3.473, 5.106, 20.13], [0.555, 8.289, 11.769], [5.301, 4.27, 19.596], [0.222, 5.568, 20.108], [7.039, 0.187, 19.919], [7.82, 0.452, 13.293], [6.955, 0.364, 22.245], [0.505, 2.279, 16.493], [4.775, 0.098, 17.953], [10.455, 9.493, 23.711], [1.707, 8.2, 23.342], [5.205, 9.452, 21.76], [1.707, 1.482, 21.955], [5.312, 6.016, 16.123], [1.596, 9.418, 19.656], [5.206, 4.203, 21.76], [6.956, 1.8, 23.771], [6.956, 9.491, 23.716], [5.206, 8.198, 23.344], [2.688, 8.028, 18.805], [8.705, 1.481, 21.954], [3.455, 0.364, 22.246], [9.829, 2.725, 14.874], [1.705, 6.73, 21.953], [2.152, 3.556, 16.359], [10.455, 5.615, 22.246], [5.206, 2.949, 23.344], [6.657, 1.114, 11.899], [9.052, 8.487, 15.631], [2.669, 2.377, 12.274], [7.176, 8.128, 19.237], [6.277, 2.135, 16.366], [2.017, 2.321, 18.969], [4.724, 0.213, 15.639], [1.765, 5.89, 13.914], [5.771, 4.499, 14.865], [5.714, 8.106, 12.05], [10.351, 3.081, 19.756], [6.912, 3.287, 15.215], [3.319, 1.889, 16.7], [9.114, 6.369, 15.771], [4.677, 7.688, 17.314], [7.817, 2.458, 13.914], [10.402, 0.213, 20.116], [3.335, 1.192, 18.457], [6.972, 5.372, 20.142], [10.386, 6.598, 18.716], [0.593, 4.44, 15.143], [5.182, 8.686, 19.135], [8.574, 9.976, 16.335], [9.056, 0.687, 15.12]]}, "run_times": ["melt and quench of 2 cells with the learned potential PET-MAD, 64 runs (168 atoms): 2,917 to 5,629 s each on 4 vCPUs (AMD EPYC, Intel Xeon).", "r²SCAN relaxation, 128 runs (168 atoms): 474 to 12,619 s each on 16 vCPUs (AMD EPYC, Intel Xeon).", "HSE06 single point, 4 runs (168 atoms): 518 to 1,249 s each on 16 vCPUs (AMD EPYC, Intel Xeon)."]}